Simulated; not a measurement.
{"formula": "Cr3Se4", "space_group": "C2/m", "property": "magnetic ground state among collinear orders", "method": {"name": "r²SCAN", "program": "dft", "known_error": "On metals of V to Ni other than oxides and halides in our tests, it told rightly whether a magnet has a net moment or is an antiferromagnet in 82 of 96, made strong magnets' net moments 14% too large on average, and gave moments to 13 of 22 that have no magnetic order."}, "notes": ["The moments are spins alone, and a site's is that within a sphere whose radius is about 0.4 of its atom's shortest bond.", "A label such as Cr1 counts that element's sites, in the structure's order.", "The polarisation is averaged over about 0.1 eV.", "Without a U, r²SCAN can turn an insulating sulfide or selenide with moments into a metal, as r²SCAN did GaV₄S₈ in our tests, though most such metals had no gap in HSE06 either.", "r²SCAN can give a metal moments that are too large, or that the real one lacks, and can choose the wrong order.", "r²SCAN's large moments on Cr made several metals' volumes over 5% too large in our tests."], "caution": "Some of these results are doubtful; see the notes after them.", "structure": {"cell": {"a": 13.378, "b": 3.669, "c": 6.414, "beta": 117.13}, "sites": [["Cr", "2a", 0, 0, 0], ["Cr", "4i", 0.2616, 0, 0.2797], ["Se", "4i", 0.1243, 0, 0.4515], ["Se", "4i", 0.3656, 0, 0.0219]], "relaxed_in": "r²SCAN", "starting_structure": "a calculated one from the Materials Project"}, "values": {"magnetic_order": "ferromagnetic", "kind_of_order_is_decided_in_this_method": true, "net_moment_μB_per_formula_unit": 10.0, "magnetisation_T": 0.83, "site_moments_μB": {"Cr1": 3.39, "Cr2": 3.12, "Se1": -0.15, "Se2": -0.13}, "spin_polarisation_at_fermi_level_percent": 100, "whole_band_gap_of_the_insulating_spin_eV": 1.49, "list_of_orders": [{"order": "parallel spins", "energy_meV_per_magnetic_atom": 0}, {"order": "spins opposed in none of the Cr1–Cr2 pairs at 3.12 Å, all of the Cr2–Cr2 pairs at 3.91 Å, none of the Cr1–Cr2 pairs at 4.63 Å and none at 4.82 Å", "energy_meV_per_magnetic_atom": 23}, {"order": "spins opposed in all of the Cr1–Cr2 pairs at 3.12 Å, none of the Cr2–Cr2 pairs at 3.91 Å, none of the Cr1–Cr2 pairs at 4.63 Å and all at 4.82 Å", "energy_meV_per_magnetic_atom": 57}]}, "measured": ["The measured magnetic order is antiferromagnetic, with ferromagnetic layers that mainly alternate in direction, at 4.2 K (Bertaut et al., Journal de Physique, 1964).", "A real order can be non-collinear, or repeat over a longer distance than any of the few arrangements that are calculated."], "ground_state": {"method": "r²SCAN", "program": "dft", "energy_above_hull_meV_per_atom": 0}, "notes_on_the_results": {"notes": ["By their coarse meshes of k-points, the list's energies can be several meV off.", "This is the lowest state found from 14 collinear starts. The list's distances and energies, per Cr, are from rougher runs with fewer k-points, on the structure relaxed from parallel spins. With the two compared states relaxed and with the full k-points, the best other state lies 22 meV per Cr higher. The list leaves out further states, from +64 up.", "It is a half-metal, with its gap in the minority spin."]}}